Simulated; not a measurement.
{"formula": "YScO3", "space_group": "P6_3cm", "property": "point defect", "of": {"defect": "Sc on Y's site", "site": ["Y", "4b", "1/3", "2/3", 0.0382]}, "method": {"name": "HSE06 supercell at one k-point, with the atoms held where r²SCAN left them after a search in PBEsol, and corrected for its size", "program": "VASP 6.6.1, with our DFT code for the band gap and the permittivities, and pydefect 0.10.1 for the correction", "known_error": "This sort of defect wasn't checked systematically, but donors' levels deeper than 0.1 eV were 0.3 eV from measured ones on average, and anion vacancies' 0.5 eV; it binds localised holes less deeply than our study in r²SCAN, by up to 2 eV in the widest gaps."}, "notes": ["An electron that might trap itself beside it wasn't sought.", "The remaining notes are on the crystal's structure and ground state.", "The gap in r²SCAN is typically 20 to 30% too narrow, by our tests."], "caution": "Some of these results are doubtful; see the notes after them.", "values": {"stable_charges": null, "transition_levels": null}, "structure": {"cell": {"a": 6.168, "c": 12.178}, "sites": [["Y", "2a", 0, 0, 0], ["Y", "4b", "1/3", "2/3", 0.0382], ["Sc", "6c", 0.3337, 0, 0.2726], ["O", "2a", 0, 0, 0.2979], ["O", "4b", "1/3", "2/3", 0.2532], ["O", "6c", 0.3081, 0, 0.105], ["O", "6c", 0.3588, 0, 0.4392]], "relaxed_in": "r²SCAN", "starting_structure": "a calculated one from the Materials Project"}, "ground_state": {"method": "r²SCAN", "program": "our DFT code", "energy_above_hull_meV_per_atom": 24, "magnetic_order": "none"}, "notes_on_the_results": {"notes": ["Charges from +2 to −2 were calculated, in a supercell of 90 atoms whose images lie 10.7 Å apart. There, at one mean-value k-point, away from Γ, VASP relaxed 17 defect structures with PBEsol, and then, with r²SCAN, the best at each charge that the defect held. A relaxation stops, often at its first step in the second functional, once it is predicted to gain under 4 meV more in the first or 8 meV in the second, and that gain is counted. One that runs out of steps may have up to 50 meV left. The size correction (after Kumagai and Oba) uses a static permittivity of 13.2 to 19.0 by axis. Of two sites it is on the one that is lowest at a charge of 0, by 0.09 eV in PBEsol. Its other charges were started only there, and on another site its levels may differ.", "VASP then ran HSE06 on three of the defect's structures and on the perfect cell, with the atoms held. Those are the states that were stable in r²SCAN or might become so, with any other spin that lay lowest in PBEsol but that neither of the two could hold, and the hybrid hasn't tested any other charge. The valence-band top is the perfect cell's highest level, moved by r²SCAN's step from its k-point to the true top, and the gap of 4.9 eV is HSE06's by our DFT code.", "Its levels in HSE06 aren't settled, since the study in r²SCAN, with self-interaction taken out, traps a hole on it, and the hybrid binds it less than that study does, and by under 0.6 eV if at all, on a structure from that study.", "Counting from the valence-band top, the study from r²SCAN's energies, in the same gap, has (+2/+1) unsettled at 0.14 eV; (+1/0) at 0.66 eV. That study's energy at a charge of +1 isn't plain r²SCAN's, whose self-interaction tends to spread a carrier. The trapped hole's energy is taken from its orbital, as calculated in the same structure without that carrier.", "These further numbers aren't settled. By HSE06's own states, at +2, +1 and 0, the metastable (+1/0) lies 0.33 eV above the valence-band top, and (+2/0) lies 0.49 eV above the valence-band top.", "The remaining notes are on the crystal's structure and ground state.", "Another structure of this formula, one from the Materials Project in space group Pnma, lies 9 meV per atom below the crystal."]}, "run_times": {"this_property": ["Our DFT code, r²SCAN single point (30 atoms, 32 k-points): 16 s on 4 vCPUs (AMD EPYC).", "Our DFT code, HSE06 single point with band energies (30 atoms, 18 k-points, bands at 1 k-point): 80 s on 16 vCPUs (AMD EPYC).", "Our DFT code, r²SCAN single point with band energies (30 atoms, 75 k-points, bands at 4 k-points): 20 s on 4 vCPUs (AMD EPYC).", "Our DFT code, r²SCAN DFPT Γ-point phonons, permittivity and Born charges with their ground state (30 atoms, 32 k-points, further k-points of its own for the field's response): 98 s on 16 vCPUs (AMD EPYC).", "pydefect, finite-size charge corrections, 23 runs: 2 to 5 s each on 4 vCPUs, summing to 64 s.", "Its runs, timed or not, include those on the perfect crystal, and the semilocal search for the defect's structures."]}}